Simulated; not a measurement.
{"formula": "La2ScSnO", "space_group": "P4/mmm", "property": "relaxed structure and formation energy", "method": {"name": "r²SCAN", "program": "dft", "known_error": "On compounds other than oxides and halides in our tests, it missed measured formation enthalpies by 0.06 eV per atom and volumes by 1.6% on average. Its competing phases and elements may have used any of our builds. Put on one zero, their energies agreed within 0.13 meV per atom in nine of ten, but about one magnetic run in fifty ended in another state."}, "notes": ["A learned potential took the relaxation's first steps, and DFT finished it. No distortion of lower symmetry was looked for, except any that an order of spins or orbitals brings, so the crystal may be unstable against one.", "The values with spin–orbit coupling rest on a further run, with no atom moved and the spins started along c. All the others leave it out.", "The hull is built from a list of measured and predicted phases of these elements, in the same method. Most of those were relaxed by a learned potential and then loosely by DFT, which in a few left the potential's cell as it was.", "In our tests the cohesive energies of 22 transition metals missed by 0.4 eV per atom on average, and a compound carries its elements' errors in proportion.", "The states at the Fermi level are averaged over about 0.1 eV.", "Our list of phases has no other structure of this formula, so none was compared."], "caution": "Some of these results are doubtful; see the notes after them.", "values": {"formation_energy_eV_per_atom": -1.636, "energy_above_hull_meV_per_atom": 107, "cohesive_energy_eV_per_atom": 5.23, "band_gap_eV": 0.0, "states_at_fermi_level_per_eV_per_atom": 0.5, "unenhanced_sommerfeld_coefficient_mJ_per_K2_per_mol_of_atoms": 1.19, "density_g_per_cm3": 6.43, "volume_Å3_per_atom": 23.62, "magnetic_order": "antiferromagnetic", "kind_of_order_is_decided_in_this_method": true, "net_moment_μB_per_formula_unit": 0.0, "formation_energy_with_spin_orbit_eV_per_atom": -1.637, "band_gap_with_spin_orbit_eV": 0.0, "states_at_fermi_level_with_spin_orbit_per_eV_per_atom": 0.5, "dimensions_of_bonding": 3, "is_polar": false, "nearest_neighbours_Å": {"Sc–O": 2.17, "La–O": 2.61, "La–Sn": 3.39}, "neighbours": {"La": "2 O at 2.61 Å (180° apart), 4 Sc at 3.39 Å, 4 Sn at 3.39 Å and 4 La at 3.69 Å", "Sc": "2 O at 2.17 Å (180° apart), 8 La at 3.39 Å and 4 Sn at 3.69 Å", "Sn": "8 La at 3.39 Å and 4 Sc at 3.69 Å [cuboctahedron]", "O": "2 Sc at 2.17 Å (180° apart) and 4 La at 2.61 Å [OSc₂La₄ octahedron]"}, "lowest_mixture_of_other_formulas": [{"formula": "La2Sc2Sn2O", "space_group": "I4/mmm", "share_of_atoms": 0.56, "formation_energy_eV_per_atom": -1.585, "structure_is_from": "Alexandria"}, {"formula": "LaScO3", "space_group": "Pnma", "share_of_atoms": 0.2, "formation_energy_eV_per_atom": -3.833, "structure_is_from": "the Materials Project"}, {"formula": "La3Sn", "space_group": "Pm-3m", "share_of_atoms": 0.16, "formation_energy_eV_per_atom": -0.556, "structure_is_from": "the Materials Project"}, {"formula": "La", "share_of_atoms": 0.08}], "energy_above_that_mixture_meV_per_atom": 107}, "structure": {"cell": {"a": 5.216, "c": 4.341}, "sites": [["La", "2e", 0, 0.5, 0.5], ["Sc", "1a", 0, 0, 0], ["Sn", "1c", 0.5, 0.5, 0], ["O", "1b", 0, 0, 0.5]], "relaxed_in": "r²SCAN", "before_relaxation": {"source": "a calculated one from the Alexandria database", "space_group": "P4/mmm", "cell": {"a": 5.182, "c": 4.401}, "sites": [["La", "2e", 0, 0.5, 0.5], ["Sc", "1a", 0, 0, 0], ["Sn", "1c", 0.5, 0.5, 0], ["O", "1b", 0, 0, 0.5]]}}, "notes_on_the_results": {"notes": ["The formation energy is relative to double hcp La, hcp Sc (ferromagnetic in r²SCAN, unlike the real metal; the moments lower that metal by about 40 meV per Sc atom), grey Sn and O₂ molecules.", "Only some starts reach its moments, and DFT often gives such a metal moments that the real one lacks, so this one's may not be real."]}, "run_times": {"relaxation_and_ground_state": ["The learned potential PET-MAD, first guess at the structure, which DFT may not use (5 atoms): 10 s on 4 vCPUs (AMD EPYC).", "r²SCAN single point, 11 runs: from 11 s (5 atoms, 256 k-points, light settings) to 32 s (10 atoms, 128 k-points, spin-polarised, light settings) on 4 vCPUs (Intel Xeon), summing to 4.0 min.", "r²SCAN single point, 2 runs (spin-polarised): 12 s (10 atoms, 384 k-points) and 21 s (20 atoms, 64 k-points, light settings) on 16 vCPUs (Intel Xeon).", "r²SCAN relaxation, 2 runs (5 atoms, 300 k-points, spin-polarised, 10 steps): 90 s to 2.3 min each on 4 vCPUs (Intel Xeon).", "r²SCAN relaxation, 2 runs (10 atoms, spin-polarised): 21 s (384 k-points, 5 steps) and 29 s (192 k-points, 6 steps) on 16 vCPUs (Intel Xeon).", "r²SCAN single point with band energies (10 atoms, 384 k-points, bands at 106 k-points, spin-polarised): 27 s on 16 vCPUs (Intel Xeon).", "r²SCAN single point with density of states (10 atoms, 5×5×5 k-mesh, 10×10×10 k-mesh for the density of states, spin-polarised): 17 s on 16 vCPUs (Intel Xeon).", "r²SCAN+SOC single point with density of states (10 atoms, 5×5×5 k-mesh, 10×10×10 k-mesh for the density of states): 56 s on 16 vCPUs (Intel Xeon).", "Together these used 81 vCPU-minutes."]}}